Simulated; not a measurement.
{"formula": "MgNiRh2B", "space_group": "P4/mmm", "property": "plasma frequency and Fermi velocity", "method": {"name": "r²SCAN", "program": "The DFT code and BoltzTraP2 26.3.1", "known_error": "In our tests on 28 metals, its plasma frequencies missed the measured ones by 13% in the median and were mostly too high, most of all in the magnets Fe and FeSn, at 1.7 and 2.6 times the measured."}, "notes": ["BoltzTraP2 interpolated the bands from 715 irreducible k-points. The sums over the Fermi surface are at 300 K, without spin–orbit coupling. The plasma frequency is Drude's, unscreened. All electrons are taken to have one mean free path λ, which isn't calculated. Correlations that make electrons heavier are left out.", "These are the figures of the magnetic order that is given, and can change much with that order.", "The remaining notes are on the crystal's structure and ground state.", "r²SCAN can give a metal moments that are too large, or that the real one lacks, and can choose the wrong order."], "values": {"plasma_frequency_eV": 3.43, "rms_fermi_velocity_1e5_m_per_s": 3.79, "resistivity_times_mean_free_path_1e-16_ohm_m2": 17.0, "lowest_plasma_frequency_eV": 3.42, "highest_plasma_frequency_eV": 3.43, "resistivity_times_mean_free_path_along_best_axis_1e-16_ohm_m2": 16.7, "resistivity_times_mean_free_path_along_worst_axis_1e-16_ohm_m2": 17.8, "spin_polarisation_of_current_percent": -32}, "structure": {"cell": {"a": 4.073, "c": 3.836}, "sites": [["Mg", "1a", 0, 0, 0], ["Ni", "1c", 0.5, 0.5, 0], ["Rh", "2e", 0, 0.5, 0.5], ["B", "1d", 0.5, 0.5, 0.5]], "relaxed_in": "r²SCAN", "starting_structure": "a calculated one from the Alexandria database"}, "ground_state": {"method": "r²SCAN", "program": "dft", "energy_above_hull_meV_per_atom": 77, "magnetic_order": "ferromagnetic"}, "notes_on_the_results": {"notes": ["The plasma frequency is 3.43 eV in the ab plane and 3.42 along c, with a root mean square of 3.43.", "The resistivity times λ is 16.7 × 10⁻¹⁶ Ω m² in the ab plane and 17.8 along c, with a harmonic mean of 17.0.", "The mean plasma frequency is 2.00 eV for the majority spin and 2.78 eV for the minority spin, which add in squares. In these sums the two spins have 0.06 and 0.34 states per eV and atom, with root-mean-square velocities of 5.88 and 3.32 × 10⁵ m/s. With one relaxation time, the current's spin polarisation is 32%, in favour of the minority spin."]}, "run_times": {"this_property": ["r²SCAN single point with band energies (5 atoms, 1,458 k-points, bands at 120 k-points, spin-polarised): 20 s on 4 vCPUs (AMD EPYC).", "r²SCAN single point with band energies, 4 runs (5 atoms, 1,458 k-points, spin-polarised): from 12 s (bands at 715 k-points) to 14 s (bands at 320 k-points) on 16 vCPUs (AMD EPYC), summing to 51 s.", "BoltzTraP2, band interpolation and Boltzmann transport, 3 runs (5 atoms): from 6 s (10 bands, 294 irreducible k-points) to 10 s (12 bands, 715 irreducible k-points) on 4 vCPUs (AMD EPYC), summing to 23 s.", "Together these used 16 vCPU-minutes."]}}